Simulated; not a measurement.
{"material": "amorphous Zr₄₈Ta₄₂Hf₁₀ oxide", "nominal_atomic_percent": {"Hf": 3.12, "O": 68.85, "Ta": 13.08, "Zr": 14.95}, "how_its_cells_were_made": "The learned potential PET-MAD-S 1.6 cooled 6 melts of about 100 atoms (starting temperature 4100 to 4500 K) at 90 to 99 K/ps, with its pressure corrected to DFT's, to 45% of their starting temperature, and then to 300 K in a few ps. VASP, in r²SCAN+rVV10 without spin, then relaxed each glass's atoms and volume at 0 K. Springs kept the hot anions from pairing. So fast a quench leaves more disorder than a real glass has, and the composition may really crystallise or unmix.", "cell": "Number 5 of 6. One cell's values scatter about the glass's.", "atoms_in_the_cell": {"Hf": 3, "O": 71, "Ta": 14, "Zr": 15}, "structure": {"method": "A learned potential's quench, last relaxed in r²SCAN+rVV10 by our DFT code.", "cubic_cell_side_angstrom": 10.909, "positions_angstrom": {"Hf": [[7.32, 3.13, 8.38], [5.88, 0.24, 3.51], [1.39, 2.36, 7.47]], "O": [[9.07, 3.9, 7.48], [1.43, 10.38, 4.12], [0.25, 1.73, 0.32], [3.36, 8.73, 0.72], [0.81, 3.87, 1.71], [7.12, 9.26, 2.72], [6.86, 10.41, 5.05], [9.46, 10.14, 8.89], [9.31, 7.19, 4.31], [4.87, 10.35, 1.87], [9.47, 10.36, 6.1], [10.59, 4.72, 3.91], [9.93, 7.34, 9.91], [6.71, 7.39, 4.73], [3.53, 8.7, 6.02], [9.23, 8.35, 1.92], [10.83, 8.21, 7.45], [6.53, 4.79, 7.33], [3.38, 3.64, 5.09], [7.23, 0.82, 2.12], [3.98, 10.71, 4.21], [2.92, 3.56, 7.87], [4.71, 6.67, 0.09], [1.41, 8.21, 2.29], [8.28, 0.5, 0.08], [1.22, 7.8, 5.25], [6.06, 1.63, 9.7], [7.76, 1.42, 7.36], [1.97, 6.12, 0.12], [3.98, 7.98, 3.19], [5.56, 10.77, 7.4], [5.32, 5.26, 4.99], [10.71, 6.39, 1.77], [8.2, 5.68, 1.98], [7.48, 9.1, 0.14], [8.86, 2.33, 9.65], [3.3, 7.9, 8.56], [1.24, 9.08, 10.12], [2.12, 5.73, 3.39], [5.36, 2.73, 7.48], [5.11, 8.92, 9.79], [8.52, 6.65, 7.61], [10.68, 5.53, 6.39], [10.21, 10.11, 0.54], [5.7, 2.08, 4.11], [2.75, 3.06, 10.68], [6.14, 3.48, 1.78], [8.1, 4.91, 5.14], [3.44, 0.25, 9.54], [1.34, 6.27, 8.35], [9.6, 10.79, 3.16], [3.12, 1.18, 7.08], [7.43, 9.01, 7.67], [0.81, 3.25, 5.81], [2.34, 0.43, 1.41], [1.87, 9.64, 7.53], [0.78, 1.92, 3.31], [4.21, 5.4, 8.8], [6.92, 4.07, 10.25], [6.29, 7.1, 1.96], [4.48, 5.25, 2.13], [6.87, 6.81, 9.72], [0.37, 0.88, 8.61], [3.15, 6.22, 6.28], [8.89, 3.08, 1.51], [0.76, 0.6, 6.18], [0.62, 3.82, 8.73], [5.6, 7.08, 7.08], [3.1, 2.93, 2.63], [9.91, 4.85, 10.46], [9.55, 2.16, 5.02]], "Ta": [[3.03, 9.35, 9.81], [7.94, 7.39, 3.02], [4.77, 1.15, 8.38], [9.76, 4.04, 5.62], [10.7, 0.77, 4.37], [5.12, 7.08, 9.01], [10.78, 10.08, 7.49], [7.28, 6.19, 6.28], [1.89, 2.26, 1.21], [1.89, 7.61, 7.0], [8.51, 10.25, 1.63], [7.55, 10.61, 6.72], [9.95, 4.62, 1.34], [9.98, 0.88, 10.1]], "Zr": [[8.26, 8.27, 9.33], [2.3, 4.74, 9.52], [0.06, 8.13, 0.62], [5.6, 8.73, 0.96], [4.38, 4.49, 6.78], [1.65, 3.79, 3.94], [3.08, 6.63, 1.67], [10.27, 5.6, 8.41], [0.34, 6.82, 3.75], [2.86, 9.84, 2.62], [2.73, 10.58, 5.78], [4.53, 7.27, 5.0], [7.32, 2.31, 0.55], [6.23, 5.32, 0.88], [4.84, 3.71, 3.54]]}}, "density": {"method": "The volume that VASP's r²SCAN+rVV10 gave after the learned potential's quench.", "known_error": "It was 4% from the measured density (root mean square) in 45 oxide glasses and dense films.", "g_per_cm3": 7.13}, "thermal_conductivity": {"method": "Calculated by the harmonic theory of Allen and Feldman, in r²SCAN+rVV10 without spin, by our plane-wave PAW DFT code. That relaxed the cell's atoms again at its volume, to 0.003 eV/Å, and found its force constants by perturbation theory, at 500 eV and Γ. They were interpolated to 4×4×4 wavevectors, with the long-ranged forces of the Born charges. A mode's diffusivity sums its couplings to the others by the heat flux, and we gave that sum's delta function a Gaussian's standard deviation of 1.1 meV, which is four spacings of the lower half of the modes. The modes have Bose–Einstein statistics, and the structure is frozen at every temperature. Anharmonicity, the long free paths of sound waves, any electrons' heat and a film's interfaces are left out.", "known_error": "It usually reads low, and it failed its check on films. For about 55 bulk oxide glasses at room temperature, it gave a median 0.8 of the measured value, and 0.65 to 1.1 for eight in ten. About a quarter of those were measured as diffusivities, which we multiplied by our own heat capacities. For 19 oxide and nitride films the median was 0.8 too, but that range was 0.5 to 1.6, and it predicted the changes between one laboratory's films no better than assuming none. In–Zn and In–Ga–Zn oxides read 0.45 to 0.75, and no oxide of Hf or Zr could be checked. Other temperatures are nearly unchecked, and the cold values can be much lower still, as Si₃N₄'s was at 100 K.", "at_300_k_w_per_m_k": 0.867, "along_x_y_and_z_at_300_k_w_per_m_k": [0.901, 0.87, 0.829], "by_temperature_w_per_m_k": {"100 K": 0.413, "150 K": 0.58, "200 K": 0.706, "250 K": 0.799, "300 K": 0.867, "400 K": 0.953, "500 K": 1.0, "600 K": 1.03}}, "dielectric_response": {"method": "Perturbation theory in r²SCAN+rVV10 by our DFT code, on a shifted 2×2×2 mesh, with the ions' part from the harmonic modes at Γ. One soft mode can dominate that part in a cell.", "known_error": "These weren't themselves checked against measurements. In 356 oxide cells both constants were a median 2% above those of a method in VASP, whose static constant erred by about 25% against measured oxides. That one was 1.6 to 1.8 times too high for five of nine films with much La or Zr, and only 0.4 to 0.6 of the four highest measured constants, those of Nb₂O₅, SrTa₂O₆, LaLuO₃ and a bismuth borate.", "electronic_dielectric_constant": 4.63, "static_dielectric_constant": 21.0, "mean_born_charges_e": {"Hf": 5.42, "O": -2.54, "Ta": 6.05, "Zr": 5.32}}, "run_times": ["r²SCAN+rVV10 relaxation, perturbation theory with a field and Allen–Feldman sums in our DFT code (103 atoms): 599 s on 16 vCPUs (AMD EPYC)."]}